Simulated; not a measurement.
{"step": "Ru(acac)2(CO)2* + O* → Ru(acac)(CO)2* + CH3C(O)2CHC(CH3)O*", "covered_by": "O*, 12 in the cell, or 7.5 a nm²", "abbreviations": {"acac": "acetylacetonate, C5H7O2"}, "face": "Ru(0001)", "about": "Part of a network of reactions for the thermal atomic layer deposition of Ru on itself. The slab was cut from the crystal at rev-vdW-DF2's lattice (a = 2.711, c = 4.276 Å), and is 6.4 Å thick, with its lowest 50% of atoms held. In rev-vdW-DF2's tests of this slab with Cl, CO and an adatom, a finer k-mesh than the energies' moved an energy of adsorption by up to 0.01 eV (0.5%), a wider cell (where the site was the same) by 0.01 eV (0.6%), and more held layers by 0.07 eV (3.3%), where the percentages are of those energies' mean size.", "method": "Plane-wave PAW DFT in our DFT code. rev-vdW-DF2 made the structures and vibrations, from starts that learned potentials proposed, and r²SCAN+rVV10, optB88-vdW and RPBE are single points on those structures. optB88-vdW is close kin to rev-vdW-DF2, so their agreement shows little. RPBE has no dispersion, so it binds large fragments too weakly, to the slab and to each other. A star marks what is adsorbed. Energies are electronic, with no zero-point energy unless they say so. PET-MAD ran with D3 dispersion. The slab is Ru100, with its lowest 50 atoms held, in a cell of 1.59 nm² by 27.5 Å, with a dipole correction. Its k-mesh is 2×2 shifted for structures and 3×3 shifted for energies, which are extrapolated from a Gaussian smearing of 0.2 eV. Each energy had a search for lower electronic states. rev-vdW-DF2's also tested for a magnet, and the other methods have spin only where it found one. In a bond or a structure the slab's atoms are marked (s) and the layer's (l), and z is from the slab's highest atom under the layer alone. Atoms count as bonded within 1.22 times the sum of their covalent radii plus 0.1 Å, and hollows of different stacking aren't told apart. Wavenumbers are with the slab held still, so by the reduced mass the stretch of a bond to one of its atoms is too low, by up to about half where that atom is much the lighter. The layer is held still too, so the stretch of a heavy atom's bond to one of its light atoms can be several times too low. The layer's copies are spectators, and whatever the equation names is added to them. Every structure has that same count, which stay whole on the slab but are arranged anew, and its energy is taken against the layer alone, as its own search arranged it, which needn't be the lowest way. What is added can squeeze the spectators into the rest of a small cell, which can cost more than on a wide face at this coverage. Only a metal atom that is added, bare or in a complex, may bond to spectators, and not if one of its ligands is their like. Any other bond to one counts as another species, and so as another step. Whether such a layer would form, or last at a process's temperature, isn't tested here. Each reactant and product is at its lowest found, in a cell of its own with the whole layer. But Ru(acac)2(CO)2* was sought by landing the free molecule, so a lower form may lie behind a barrier. A path may pass through such a form, and the values still count from the given one.", "the_layer_alone_in_rev-vdW-DF2": {"copies_by_their_bonds": {"O to 3 Ru": 12}}, "search": "The learned potential PET-MAD began 64 scans, and refined the lowest. DFT tried 2 of its lowest paths, and a lower one may exist. Moves between sites, of the spectators too, are taken to be faster than the step.", "known_errors": ["Against 15 barriers of small molecules on Ru, Rh, Ir and NiAl, derived from measurements (three are those of functionals that match molecular beams, one of them RPBE), the mean absolute error was 0.41 eV (46% of the mean size) in rev-vdW-DF2, 0.50 (55%) in r²SCAN+rVV10, 0.35 (39%) in optB88-vdW and 0.16 (18%) in RPBE. On average rev-vdW-DF2 put the 7 from the gas 0.56 eV (77%) too low, the 5 splittings on the surface 0.29 eV (31%) too low and the 3 recombinations 0.28 eV (22%) too high. In rev-vdW-DF2, 29 differences between them of over 0.2 eV (0.87 on average) were 58% off, and 86% had the right sign. So rev-vdW-DF2 missed our pass mark (0.2 eV and 25%, with differences under 50% off and 85% right in sign). RPBE met it. Trends between faces are barely tested. No measured case had a halogen, a precursor or a large ligand, or was on Mo or a silicide.", "In all 26 whole reactions that were checked against tabulated enthalpies (of metal halides, carbonyls and RuO₄), all four methods put the way from the gaseous precursor to the film too far uphill, by a mean 1.6 to 1.9 eV a molecule (47% to 57% of the mean size). Their spread doesn't show this error, and how it's shared among the steps is unknown.", "That check is of clean faces. Among spectators only two values were checked, water's binding among O on Ru and CO's barrier to burning among O on Rh (with 0.44 of a layer, against the measured 0.5), and the mean absolute error was 0.18 eV (20% of the mean size) in rev-vdW-DF2, 0.33 (37%) in r²SCAN+rVV10, 0.18 (21%) in optB88-vdW and 0.27 (30%) in RPBE. These are too few for a pass.", "A lower arrangement may exist. A fragment that is no step's reactant has seldom had such a start.", "Of 161 random states and tops on covered faces, a search twice as long from another seed found one lower by over 0.1 eV for 29 (18%), by 1.12 eV at most, and only a higher one for 25. It found one for 1 of the 2 that had none.", "In 14 random cases with no spin in the narrower cells, VASP's r²SCAN+rVV10 gave the saddles' heights over their two ends within 0.008 eV of this program's on average (1.0% of their mean size), and 0.04 eV at worst."], "outcome": "The top is a saddle that was converged on DFT's forces, with a negative curvature along its mode. DFT relaxations from its two sides gave the structures before and after it. Those could stop at 0.05 eV/Å, so either may be a shelf and no true minimum. It's the highest point of a path of several stages, not all of which DFT followed.", "top_above_the_reactants_eV": {"covered": {"rev-vdW-DF2": 2.31, "r²SCAN+rVV10": 2.36, "optB88-vdW": 2.3, "RPBE": 2.37, "range": "0.07 eV, 3% of their mean size (0.06 eV without RPBE)"}}, "rates": {"about": "By transition-state theory, at kT/h over the highest in free energy of the top and the two sides, with no tunnelling, diffusion or count of equivalent paths. Where two fragments meet, a constant is per site, and is to be multiplied by both coverages. The adsorbate's atoms vibrate harmonically on a rigid slab, with imaginary modes and those under 50 cm⁻¹ raised to that, which understates the entropy of what is loosely bound. They leave out the layer's own vibrations and the entropy of its arrangements. The products apart have no energy here, so no rise to them is counted.", "°C": [200, 300, 400], "forward": {"rev-vdW-DF2_zero_point_change_to_the_top_eV": -0.02, "rev-vdW-DF2_prefactor_over_the_top_at_300_°C_per_s": "6.8e+12", "log10_rate_constant_per_s": {"rev-vdW-DF2": [-11.6, -7.3, -4.3], "r²SCAN+rVV10": [-12.1, -7.7, -4.6], "optB88-vdW": [-11.5, -7.3, -4.2], "RPBE": [-12.3, -7.8, -4.7], "range": [0.8, 0.5, 0.5], "range_without_RPBE": [0.6, 0.4, 0.4]}}}, "in_rev-vdW-DF2": {"apart": {"Ru(acac)2(CO)2*": "Ru to 1 Ru; O to 1 Ru (×3); C to 1 Ru (×2); H to 1 Ru; C to 2 Ru", "O*": "O to 3 Ru"}, "along_the_path": {"before": {"eV_against_the_top_on_the_structures_mesh": -1.92, "parting_Ru1–O15_Å": 2.12, "forming_C6–O34_Å": 3.06, "bonded": "Ru to 1 Ru; O to 1 Ru (×3); C to 1 Ru (×3); O to 3 Ru"}, "top": {"eV_against_the_top_on_the_structures_mesh": 0.0, "parting_Ru1–O15_Å": 2.14, "forming_C6–O34_Å": 1.78, "bonded": "Ru to 2 Ru; O to 2 Ru (×2); C to 1 Ru (×3); O to 1 Ru (×2)"}, "after": {"eV_against_the_top_on_the_structures_mesh": -0.12, "parting_Ru1–O15_Å": 2.14, "forming_C6–O34_Å": 1.49, "bonded": "Ru to 2 Ru; O to 2 Ru (×2); C to 1 Ru (×3); O to 1 Ru (×2)"}}, "at_the_top": {"bonds_to_the_slab_Å": {"Ru1–Ru(s)": [2.78, 3.06], "O7–Ru(s)": [2.18, 2.2], "C8–Ru(s)": [2.24], "C10–Ru(s)": [2.4], "O15–Ru(s)": [2.12], "C32–Ru(s)": [1.97], "O33–Ru(s)": [2.31], "O34–Ru(s)": [2.04, 2.08]}, "own_bonds_Å": {"C2–C6": 1.5, "C6–O7": 1.35, "C6–C8": 1.49, "C8–C10": 1.43, "C10–C11": 1.51, "Ru1–O15": 2.14, "C10–O15": 1.35, "C16–C20": 1.51, "Ru1–O21": 2.11, "C20–O21": 1.29, "C20–C22": 1.4, "C22–C24": 1.4, "C24–C25": 1.5, "Ru1–O29": 2.12, "C24–O29": 1.27, "Ru1–C30": 1.85, "C30–O31": 1.15, "Ru1–C32": 1.97, "C32–O33": 1.21, "C6–O34": 1.78}, "bader_charge_e": -1.29, "bader_charges_e": {"Ru1": 1.04, "C2": 0.05, "C6": 0.78, "O7": -1.05, "C8": -0.12, "C10": 0.54, "C11": -0.03, "O15": -1.08, "C16": 0.02, "C20": 0.73, "O21": -1.09, "C22": -0.05, "C24": 0.77, "C25": 0.01, "O29": -1.05, "C30": 0.97, "O31": -1.08, "C32": 0.66, "O33": -1.07, "O34": -0.81}, "work_function_eV": {"the_layer_alone": 6.06, "with_it": 4.64}, "wavenumbers_cm-1": "379i 43 45 48 57 71 94 100 104 120 128 137 140 154 168 181 188 203 217 233 240 241 250 263 264 270 283 298 308 360 385 401 408 416 420 433 453 487 491 503 519 534 539 560 573 577 608 641 648 664 769 790 876 890 928 934 948 973 985 999 1000 1008 1013 1016 1107 1156 1180 1205 1252 1283 1339 1343 1345 1347 1362 1381 1404 1408 1412 1422 1429 1432 1448 1451 1510 1545 1600 1994 2628 2918 2947 2958 2967 3010 3020 3027 3038 3055 3056 3056 3072 3113", "to_the_nearest_spectators_Å": ["H9–O(l) 2.29", "H14–O(l) 2.42", "O33–O(l) 2.62"]}}, "notes": ["Some of the clean face's values are from a cell of another width.", "The clean face's top is no saddle."], "doubts": ["Some of these results are doubtful; see the notes after them."], "notes_on_the_results": {"doubts": ["Past the top the new bond has formed, but the products are still joined. DFT didn't follow the rest of the way, so the barrier may be too low."]}, "run_times": ["a search for a fragment's layers with the learned potential PET-MAD (137 atoms): 3,325 s on 16 vCPUs (AMD EPYC).", "anneals by molecular dynamics, and relaxations with a learned potential, and not DFT (112 atoms): 113 s on one shared H100.", "relaxations with a learned potential, and not DFT (112 atoms): 1 s on one shared H100.", "rev-vdW-DF2 relaxation of a slab in our DFT code, 4 runs (112 atoms): 83 to 99 s each on 16 vCPUs (AMD EPYC).", "rev-vdW-DF2 single point on a slab in our DFT code, with a search for lower electronic states, 3 runs (112 atoms): 66 to 700 s each on 16 vCPUs (AMD EPYC).", "a search for a fragment's poses with the learned potential PET-MAD (133 atoms): 1,183 s on 16 vCPUs (AMD EPYC).", "a search for a step's saddles with the learned potential PET-MAD, 2 runs (134 to 146 atoms): 7,135 to 7,858 s each on 16 vCPUs (AMD EPYC).", "a search for a fragment's poses among spectators with the learned potential PET-MAD (145 atoms): 1,047 s on 16 vCPUs (Intel Xeon).", "rev-vdW-DF2 search for a saddle and its ends in our DFT code, with the learned potential PET-MAD choosing the steps (146 atoms): 7,844 s on 16 vCPUs (Intel Xeon).", "r²SCAN+rVV10 single point on a slab in our DFT code, with a search for lower electronic states, 2 runs (112 to 146 atoms): 411 to 522 s each on 16 vCPUs (AMD EPYC).", "optB88-vdW single point on a slab in our DFT code, with a search for lower electronic states, 2 runs (112 to 146 atoms): 93 to 333 s each on 16 vCPUs (AMD EPYC, Intel Xeon).", "RPBE single point on a slab in our DFT code, with a search for lower electronic states, 2 runs (112 to 146 atoms): 111 to 190 s each on 16 vCPUs (AMD EPYC, Intel Xeon).", "a run of our DFT code that needed more memory (146 atoms): 546 s on 16 vCPUs (Intel Xeon).", "rev-vdW-DF2 single point on a slab in our DFT code, with a search for lower electronic states (146 atoms): 1,418 s on 32 vCPUs (Intel Xeon).", "rev-vdW-DF2 force constants of an adsorbate by finite differences in our DFT code, 6 runs (146 atoms): 1,403 to 4,283 s each on 16 vCPUs (AMD EPYC, Intel Xeon)."]}